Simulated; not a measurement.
{"formula": "NiRhCuGe", "space_group": "F-43m", "property": "orbital make-up of the electronic states", "method": {"name": "r²SCAN, with Löwdin's projections of the states", "program": "our DFT code", "known_error": "In our tests on 61 crystals, our DFT code and VASP agreed within 0.05 eV on a centre and 1 point on a share nine times in ten, but another choice of orbitals often changes a share by 10 to 60% of itself, and typically moves a centre by 0.1 eV, or by 0.3 for an early metal's d and 0.7 for a metal's p."}, "notes": ["Our DFT code projects the states on free atoms' orbitals, made orthogonal by Löwdin's method, and our own script averages over energy, so counts and shares are approximate.", "A shell's centre is the mean energy of the middle 80% of its filled states, over all its element's atoms, and its marks are the means around their 10% and 90% points. Its count includes its share of the bonds, so a formally empty shell has one too.", "Energies are from the Fermi level, and states are counted down to −12 eV, or −17 for Ge 4s and Ge 4p. A shell may have gaps between its marks, so its centre is a mean and needn't be a level. Weight in a distant band can pull a mark far out, and the centre too.", "Densities of states are of both spins, and are converged to about 5%, except beside narrow peaks and in dips. Those at the Fermi level are averaged over about 0.1 eV, so beside a steep edge they take in its tail.", "The rest of the states lies in shells that aren't named, such as most elements' outer s, or in no orbital, as between the atoms. Most metals' empty p shells aren't projected on, so their neighbours' counts and shares take in part of that weight."], "values": {"filled_shells": {"Ni 3d": {"electrons_per_atom": 9.0, "centre_eV": -2.04, "lower_mark_eV": -4.1, "upper_mark_eV": -0.9}, "Rh 4d": {"electrons_per_atom": 8.5, "centre_eV": -3.24, "lower_mark_eV": -5.8, "upper_mark_eV": -1.1}, "Cu 3d": {"electrons_per_atom": 9.7, "centre_eV": -3.08, "lower_mark_eV": -4.6, "upper_mark_eV": -1.5}, "Ge 4s": {"electrons_per_atom": 1.4, "centre_eV": -10.24, "lower_mark_eV": -11.5, "upper_mark_eV": -5.0}, "Ge 4p": {"electrons_per_atom": 3.0, "centre_eV": -4.96, "lower_mark_eV": -7.1, "upper_mark_eV": -1.8}}, "states_at_the_fermi_level_per_eV_per_atom": 0.65, "mean_states_per_eV_per_atom_in_ranges_from_the_fermi_level": {"−1.5 to 0 eV": 0.97, "−0.3 to 0 eV": 0.45, "0 to 0.3 eV": 0.61, "0 to 1.5 eV": 0.44}, "shares_at_the_fermi_level_percent": {"Ni 3d": 34, "Rh 4d": 34, "Ge 4p": 17, "Cu 3d": 4, "Ge 4s": 1, "the rest": 10}, "states_at_the_fermi_level_per_eV_per_atom_of_its_element": {"Ni 3d": 0.89, "Rh 4d": 0.88, "Cu 3d": 0.12, "Ge 4s": 0.034, "Ge 4p": 0.43}}, "structure": {"cell": {"a": 5.82}, "sites": [["Ni", "4a", 0, 0, 0], ["Rh", "4b", 0.5, 0.5, 0.5], ["Cu", "4c", 0.25, 0.25, 0.25], ["Ge", "4d", 0.75, 0.75, 0.75]], "relaxed_in": "r²SCAN", "starting_structure": "a calculated one from the Alexandria database"}, "ground_state": {"method": "r²SCAN", "program": "our DFT code", "energy_above_hull_meV_per_atom": 79, "magnetic_order": "none"}, "notes_on_the_results": {"notes": ["Within 1.5 eV of the Fermi level the density of states, per eV and atom and averaged over about 0.1 eV, is highest (2.03) at −1.20 eV. It stays above half of that from −1.53 to −0.88 eV, which reaches beyond those 1.5 eV. Within 1.5 eV of the Fermi level it is lowest (0.24) at −0.45 eV."]}, "run_times": {"this_property": ["Our DFT code, r²SCAN single point with density of states (4 atoms, 11×11×11 k-mesh, 20×20×20 k-mesh for the density of states): 45 s on 4 vCPUs (Intel Xeon)."]}}